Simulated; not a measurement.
{"formula": "SrRhSbO6", "space_group": "P312", "property": "lattice thermal conductivity", "of": {"temperature_K": 300}, "method": {"name": "harmonic phonons by finite displacements in r²SCAN", "program": "Our DFT code for the forces and phonopy 4.13 for the interpolation, with our own scripts for the force constants and sums", "known_error": "In our tests of r²SCAN, 11 of 136 crystals with a measured structure had an imaginary mode, and in 7 crystals whose lowest mode was at 20i to 73i cm⁻¹, VASP's lay within 9 cm⁻¹ of it."}, "notes": ["The values leave out spin–orbit coupling.", "The remaining notes are on the crystal's structure and ground state.", "The ground state's two gaps alone don't show whether spin–orbit coupling has inverted the bands.", "The magnetic orders were compared without spin–orbit coupling, which is strong on Rh, and can change which is lowest.", "r²SCAN can choose the wrong magnetic order, or give one to a crystal that really has none."], "caution": "Some of these results are doubtful; see the notes after them.", "values": {"conductivity_W_per_m_K": null}, "structure": {"cell": {"a": 5.234, "c": 5.391}, "sites": [["Sr", "1a", 0, 0, 0], ["Rh", "1d", "1/3", "2/3", 0.5], ["Sb", "1f", "2/3", "1/3", 0.5], ["O", "6l", 0.0049, 0.3805, 0.2962]], "relaxed_in": "r²SCAN", "starting_structure": "a calculated one from the Alexandria database"}, "ground_state": {"method": "r²SCAN", "program": "our DFT code", "energy_above_hull_meV_per_atom": 82, "magnetic_order": "antiferromagnetic"}, "notes_on_the_results": {"notes": ["No conductivity was calculated, since the Boltzmann equation needs every phonon to be real.", "With so small a gap the electrons are smeared by 0.15 eV, as a metal's are, which can put some of them across it.", "There are imaginary modes at 1 of the 4 wavevectors that were calculated. The lowest calculated mode is 48i cm⁻¹ at M. It has 48% of its kinetic energy on Sb, 33% on O and 18% on Rh. So the crystal would distort at 0 K, unless zero-point motion prevents it. Heat can make such a structure stable, which harmonic phonons can't show.", "The remaining notes are on the crystal's structure and ground state.", "Without a U, the gap in r²SCAN of a compound with moments on an open d shell can be several times too narrow."]}, "run_times": {"this_property": ["Our DFT code, r²SCAN single point, 63 runs (spin-polarised): from 22 s (18 atoms, 324 k-points) to 4.1 min (36 atoms, 384 k-points) on 16 vCPUs, summing to 1.8 h.", "phonopy, phonon spectrum and thermal properties from given force constants (9 atoms): 1 s on 4 vCPUs (Intel Xeon).", "phonopy, phonon density of states from given force constants (9 atoms): 1 s on 4 vCPUs (Intel Xeon).", "Together these used 29 vCPU-hours."]}}